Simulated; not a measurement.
{"formula": "NiAuSi2", "space_group": "P-3m1", "property": "Mössbauer parameters", "of": {"nucleus": "197Au"}, "method": {"name": "r²SCAN", "program": "dft", "known_error": "Those of linear gold(I) were 11 to 38% too small, and those of square-planar gold(III) up to 1.9 mm/s off, most of all where the measured one is near zero."}, "notes": ["Spin–orbit coupling is left out, which can move the gradients at and beside Au. In our tests it moved some heavy elements' by next to nothing, and Bi's in Bi₂Se₃ by over half.", "The line was fitted to shifts from −1.47 to +2.45 mm/s, so one outside that range may be further off."], "structure": {"cell": {"a": 3.671, "c": 5.073}, "sites": [["Ni", "1a", 0, 0, 0], ["Au", "1b", 0, 0, 0.5], ["Si", "2d", "1/3", "2/3", 0.1753]], "relaxed_in": "r²SCAN", "starting_structure": "a guess, made by putting other elements into another crystal's structure, and relaxing or resizing it with learned potentials"}, "values": {"sites": {"Au": {"isomer_shift_mm_per_s": null, "quadrupole_splitting_mm_per_s": -3.28, "Vzz_1e21_V_per_m2": -30.9, "asymmetry": 0, "Vzz_axis": "along c (towards a neighbouring Ni)"}}}, "ground_state": {"method": "r²SCAN", "program": "dft", "energy_above_hull_meV_per_atom": 77, "magnetic_order": "none"}, "notes_on_the_results": {"notes": ["The parameters are for atoms at rest. Velocities are for the γ ray of 77.3 keV. The splitting has the sign of eQVzz, for the ground level's tabulated quadrupole moment Q of +547 mb (Stone, IAEA, INDC(NDS)-0833, 2021).", "At Au the isomer shift comes out as +2.78 mm/s.", "By Löwdin's projections in the DFT code, Au's d orbitals hold 9.53 electrons, and dxy + dx²−y² − (dxz + dyz)/2 − dz² is +0.05, with z along the axis of Vzz. These counts move charge from anions to cations, so they compare only between sites with like neighbours, and to about 0.03 electron. A positive imbalance makes Vzz more positive, but uneven p orbitals, which aren't counted, often outweigh it.", "The isomer shift is against a source in Pt, from the density at the nucleus by a straight line that is fitted to the measured shifts of 12 sites. It misses those by nearly a fifth of their range, so the shift isn't given as a value."]}, "run_times": {"this_property": ["r²SCAN single point with electric field gradients (4 atoms, 18,000 k-points): 1.7 min on 4 vCPUs (Intel Xeon).", "r²SCAN single point with electric field gradients on a coarser k-mesh as a check (4 atoms, 7,744 k-points): 31 s on 4 vCPUs (Intel Xeon).", "r²SCAN single point (4 atoms, 3,888 k-points): 19 s on 4 vCPUs (AMD EPYC).", "Together these used 10 vCPU-minutes."]}}